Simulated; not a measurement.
{"formula": "Sr3P4", "space_group": "Fdd2", "property": "band gap under pressure", "method": {"name": "r²SCAN+rVV10, from cells of slightly less and more volume with the shape and atoms relaxed, at 0 K", "program": "dft", "known_error": "In our tests of r²SCAN on nine mostly stiff crystals without moments, the gap's dE/d ln V was on average 1.0 eV from the measured one and its dE/dP 7 meV per GPa, though a soft crystal's error per GPa can be many times that."}, "caution": "Some of these results are doubtful; see the notes after them.", "structure": {"cell": {"a": 14.26, "b": 17.33, "c": 5.833}, "sites": [["Sr", "8a", 0, 0, 0], ["Sr", "16b", 0.0022, 0.1684, 0.5048], ["P", "16b", 0.0808, 0.4988, 1.002], ["P", "16b", 0.0915, 0.1726, 0.9948]], "relaxed_in": "r²SCAN+rVV10", "starting_structure": "a measured one from the Crystallography Open Database"}, "values": {"gap_slope_with_pressure_meV_per_GPa": -16.3, "gap_slope_with_log_volume_eV": 0.78, "least_direct_gap_slope_with_log_volume_eV": -0.01, "hydrostatic_bulk_modulus_GPa": 47.9}, "ground_state": {"method": "r²SCAN+rVV10", "program": "dft", "energy_above_hull_meV_per_atom": 0, "band_gap_eV": 1.08, "magnetic_order": "none"}, "notes_on_the_results": {"notes": ["With 2% less and more volume (steps of 0.02 in ln V), and the shape and atoms relaxed, the pressure changes by +1.01 and −0.91 GPa, which is a bulk modulus of 47.9 GPa. Each 1% of volume changes a by 0.35%, b by 0.34% and c by 0.31%.", "The r²SCAN+rVV10 gap changes by −16 meV when squeezed and by +16 meV when stretched, so dE/d ln V is 0.78 eV and dE/dP is −16.3 meV per GPa.", "The least direct gap changes by 0 meV when squeezed and by 0 meV when stretched, so its dE/d ln V is −0.01 eV and its dE/dP is 0.2 meV per GPa.", "A slope of under 1 eV in the volume is within the method's error, so even its sign is unsure.", "The remaining notes are on the crystal's structure and ground state.", "At its size, the gap in r²SCAN+rVV10 is typically 20 to 40% too narrow, by our tests, and can be under half the real one."]}, "run_times": {"this_property": ["r²SCAN+rVV10 relaxation in a fixed cell, 6 runs (14 atoms, 160 k-points): from 17 s (3 steps) to 67 s (2 steps) on 16 vCPUs, summing to 3.0 min.", "r²SCAN+rVV10 single point with band energies (14 atoms, 24 k-points, bands at 26 k-points): 16 s on 4 vCPUs (AMD EPYC).", "r²SCAN+rVV10 single point with band energies, 2 runs (14 atoms, 24 k-points, bands at 26 k-points): 8 to 10 s each on 16 vCPUs (AMD EPYC).", "Together these used 54 vCPU-minutes."]}}